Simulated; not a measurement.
{"formula": "Er2Al", "space_group": "Pnma", "property": "plasma frequency and Fermi velocity", "method": {"name": "r²SCAN", "program": "Our DFT code and BoltzTraP2 26.3.1", "known_error": "In our tests on 28 metals, its plasma frequencies missed the measured ones by 13% in the median and were mostly too high, most of all in the magnets Fe and FeSn, at 1.7 and 2.6 times the measured."}, "notes": ["BoltzTraP2 interpolated the bands from 308 irreducible k-points. The sums over the Fermi surface are at 300 K, without spin–orbit coupling. The plasma frequency is Drude's, unscreened. All electrons are taken to have one mean free path λ, which isn't calculated. Correlations that make electrons heavier are left out.", "The remaining notes are on the crystal's structure and ground state.", "Er is calculated as trivalent, with its 4f electrons held in the core, so their moment and levels are left out. Its PAW file is pslibrary's, regenerated with an added f projector that was set by agreement with VASP."], "caution": "The crystal's structure or ground state is in some doubt; see the notes after the results.", "values": {"plasma_frequency_eV": 2.61, "rms_fermi_velocity_1e5_m_per_s": 3.1, "resistivity_times_mean_free_path_1e-16_ohm_m2": 23.2, "lowest_plasma_frequency_eV": 2.28, "highest_plasma_frequency_eV": 2.85, "resistivity_times_mean_free_path_along_best_axis_1e-16_ohm_m2": 20.5, "resistivity_times_mean_free_path_along_worst_axis_1e-16_ohm_m2": 30.0}, "structure": {"cell": {"a": 6.48, "b": 5.033, "c": 9.314}, "sites": [["Er", "4c", 0.0264, 0.25, 0.2103], ["Er", "4c", 0.1896, 0.25, 0.5727], ["Al", "4c", 0.2103, 0.25, 0.8966]], "relaxed_in": "r²SCAN", "starting_structure": "a calculated one from the Materials Project"}, "ground_state": {"method": "r²SCAN", "program": "our DFT code", "energy_above_hull_meV_per_atom": 0, "magnetic_order_without_4f_moments": "none"}, "notes_on_the_results": {"notes": ["The plasma frequency is 2.85 eV along c, 2.68 along a and 2.28 along b, with a root mean square of 2.61. On their own k-mesh, these sums have 0.69 states per eV and atom at the Fermi level.", "The resistivity times λ is 20.5 × 10⁻¹⁶ Ω m² along c, 21.3 along a and 30.0 along b, with a harmonic mean of 23.2.", "The remaining notes are on the crystal's structure and ground state.", "Learned potentials relaxed some other structures of this formula and put them higher, and DFT didn't calculate them, so one may still be lower."]}, "run_times": {"this_property": ["Our DFT code, r²SCAN single point with band energies, 5 runs (12 atoms, 144 k-points): from 10 s (bands at 60 k-points) to 17 s (bands at 320 k-points) on 16 vCPUs (AMD EPYC), summing to 71 s.", "BoltzTraP2, band interpolation and Boltzmann transport, 3 runs (12 atoms, 7 bands): from 2 s (60 irreducible k-points) to 2 s (308 irreducible k-points) on 4 vCPUs (AMD EPYC), summing to 6 s.", "Together these used 19 vCPU-minutes."]}}